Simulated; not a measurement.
{"formula": "C2H14Mn2N2O10P2", "space_group": "P1", "property": "refractive index and optical absorption", "method": {"name": "r²SCAN+U+rVV10 by independent particles, moved to HSE06's gap, without excitons, local fields, phonons or spin–orbit coupling", "program": "dft", "known_error": "We have no test on magnets, and in our tests on 54 other crystals with direct gaps over 1.2 eV, it missed the refractive index measured below the gap by 3% on average."}, "notes": ["In a magnet one shift for all transitions is crude, and those within an ion's own shell, which colour many such crystals, are missing. Local fields would lower the index and the absorption most for light polarised perpendicular to its layers. In our tests on four layered semiconductors, that index less the one within the layers was 0.2 to 0.6 too high, so a large birefringence may be half the real one, and a small one many times too small or of the wrong sign.", "The onsets share the error of HSE06's gap. We have no test on such salts of divalent manganese, and in our tests on ten ionic halides without moments, to which it gave 4 to 6 eV, HSE06 was 1.1 to 2.6 eV narrower than the measured band gap.", "The remaining notes are on the crystal's structure and ground state.", "In our tests on oxides of divalent Mn or Ni, the gap in r²SCAN with a U was mostly too narrow, by up to 1.8 eV.", "r²SCAN+U+rVV10 can choose the wrong magnetic order, or give one to a crystal that really has none."], "values": {"refractive_index_at_long_wavelengths": 1.61, "electronic_permittivity": 2.6, "refractive_index_at_589_nm": 1.63, "refractive_index_at_589_nm_by_polarisation": {"perpendicular to the ab plane": 1.62, "at 35° from b": 1.62, "at 40° from a": 1.64}, "birefringence_at_long_wavelengths": 0.024, "birefringence_at_589_nm": 0.025, "abbe_number": 70, "onset_of_direct_absorption_at_1_per_μm_eV": 6.14, "onset_above_band_gap_eV": 0.94, "onset_of_direct_absorption_at_10_per_μm_eV": 7.76, "direct_absorption_at_589_nm_per_μm": 0, "efficiency_of_an_ideal_solar_cell_0.5_μm_thick_by_direct_absorption_percent": 0.0}, "structure": {"cell": {"a": 4.886, "b": 5.759, "c": 9.879, "alpha": 77.82, "beta": 87.87, "gamma": 85.13}, "sites": [["N", "1a", 0, 0, 0], ["N", "1a", 0.4366, 0.487, 0.9043], ["H", "1a", 0.06, 0.4513, 0.281], ["H", "1a", 0.1515, 0.0295, 0.0651], ["H", "1a", 0.2885, 0.4648, 0.8372], ["H", "1a", 0.4391, 0.0925, 0.6361], ["H", "1a", 0.4407, 0.3413, 0.9892], ["H", "1a", 0.453, 0.6863, 0.0588], ["H", "1a", 0.4763, 0.8533, 0.8857], ["H", "1a", 0.5528, 0.8353, 0.6187], ["H", "1a", 0.6279, 0.4757, 0.8531], ["H", "1a", 0.8102, 1.0078, 0.0505], ["H", "1a", 0.9563, 0.7199, 0.2761], ["H", "1a", 0.9631, 0.6326, 0.0238], ["H", "1a", 0.9907, 0.1434, 0.9136], ["H", "1a", 0.9896, 0.7927, 0.8489], ["Mn", "1a", 0.0677, 0.9798, 0.4753], ["Mn", "1a", 0.5675, 0.4937, 0.4297], ["C", "1a", 0.0657, 0.7725, 0.9536], ["C", "1a", 0.3742, 0.7113, 0.9543], ["P", "1a", 0.5118, 0.0617, 0.2702], ["P", "1a", 0.9946, 0.4323, 0.634], ["O", "1a", 0.3051, 0.4273, 0.6077], ["O", "1a", 0.3602, 0.2651, 0.3323], ["O", "1a", 0.3764, 0.8314, 0.3441], ["O", "1a", 0.3859, 0.9317, 0.6387], ["O", "1a", 0.4677, 0.1018, 0.1133], ["O", "1a", 0.8192, 0.0399, 0.2979], ["O", "1a", 0.8501, 0.6786, 0.566], ["O", "1a", 0.866, 0.2495, 0.5646], ["O", "1a", 0.8974, 0.5665, 0.2661], ["O", "1a", 0.9373, 0.3821, 0.7911]], "relaxed_in": "r²SCAN+U+rVV10 (U = 1.7 eV on Mn)", "starting_structure": "a measured one from the Crystallography Open Database"}, "ground_state": {"method": "r²SCAN+U+rVV10", "program": "dft", "energy_above_hull_meV_per_atom": 42, "magnetic_order": "ferrimagnetic"}, "notes_on_the_results": {"notes": ["Every transition is moved up by 1.17 eV, which makes the least direct gap 5.21 eV, as in HSE06. That is also its band gap.", "The transition across r²SCAN+U+rVV10's least direct gap, at Γ, is weak: its Kane energy 2|p|²/m is 0.03 eV, as a mean over polarisations. The first transition at that point whose mean Kane energy is 1 eV or more lies 2.93 eV higher.", "Direct absorption that is under 1 per μm, but can still matter in a thick piece, begins at the least direct gap of 5.21 eV.", "Some polarisation reaches 1 per μm at 6.04 eV, and at 6.34 eV all of them do, a spread of 0.29 eV. The first polarisation lies at 26° from c and the last at 16° from b, 77° apart.", "Up to 12 eV, the mean ε₂, smoothed, has peaks of 0.26 at 6.6 eV and 1.9 at 9.6 eV.", "The remaining notes are on the crystal's structure and ground state.", "Its opposed Mn moments are equal, as in an antiferromagnet, and it counts as ferrimagnetic only because no symmetry relates their sites."]}, "run_times": {"this_property": ["HSE06 single point with band energies (32 atoms, 24 k-points, bands at 5 k-points, spin-polarised): 2.0 min on 16 vCPUs (AMD EPYC).", "r²SCAN+U+rVV10 single point with independent-particle optics, 2 runs (32 atoms, 168 k-points, spin-polarised): 2.3 min (1 k-point for the optics, 57 empty bands) and 15 min (81 empty bands) on 16 vCPUs (AMD EPYC).", "Together these used 5.1 vCPU-hours."]}}